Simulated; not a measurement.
{"formula": "Mn12P5", "space_group": "I4/m", "property": "relaxed structure and formation energy", "method": {"name": "r²SCAN", "program": "dft", "known_error": "On magnetic metals in our tests, it missed measured formation enthalpies by 0.08 eV per atom and volumes by 2% on average. Its competing phases and elements may have used any of our builds. Put on one zero, their energies agreed within 0.13 meV per atom in nine of ten, but about one magnetic run in fifty ended in another state."}, "notes": ["A learned potential took the relaxation's first steps, and DFT finished it. No distortion of lower symmetry was looked for, except any that an order of spins or orbitals brings, so the crystal may be unstable against one.", "The hull is built from a list of measured and predicted phases of these elements, in the same method. Most of those were relaxed by a learned potential and then loosely by DFT, which in a few left the potential's cell as it was.", "In our tests the cohesive energies of 22 transition metals missed by 0.4 eV per atom on average, and a compound carries its elements' errors in proportion.", "The states at the Fermi level are averaged over about 0.1 eV.", "A label such as Mn1 counts that element's sites, in the structure's order.", "The formation energy is relative to antiferromagnetic δ-Mn (lower in r²SCAN than its usual form) and black P (measured enthalpies usually start from red P or else from white P, which lies higher).", "Our list of phases has no other structure of this formula, so none was compared.", "r²SCAN can give a metal moments that are too large, or that the real one lacks, and can choose the wrong order.", "r²SCAN's large moments on Mn made several metals' volumes over 5% too large in our tests."], "values": {"formation_energy_eV_per_atom": -0.432, "energy_above_hull_meV_per_atom": 56, "cohesive_energy_eV_per_atom": 3.71, "band_gap_eV": 0.0, "states_at_fermi_level_per_eV_per_atom": 0.39, "unenhanced_sommerfeld_coefficient_mJ_per_K2_per_mol_of_atoms": 0.92, "density_g_per_cm3": 6.46, "volume_Å3_per_atom": 12.3, "magnetic_order": "ferrimagnetic", "kind_of_order_is_decided_in_this_method": true, "net_moment_μB_per_formula_unit": 4.61, "dimensions_of_bonding": 3, "is_polar": false, "nearest_neighbours_Å": {"Mn–P": 2.29}, "neighbours": {"Mn1": "4 P (1 at 2.37, 1 at 2.40 and 2 at 2.64 Å) and 7 Mn at 2.61 to 2.77 Å [1 more P at 3.29 Å]", "Mn2": "4 P at 2.29 to 2.54 Å and 8 Mn at 2.54 to 2.76 Å [MnP₄ tetrahedron, uneven bonds, angles 97 to 116°]", "P1": "8 Mn at 2.33 Å [PMn₈ cube]", "P2": "10 Mn at 2.29 to 2.64 Å"}, "lowest_mixture_of_other_formulas": [{"formula": "Mn2P", "space_group": "Pnma", "share_of_atoms": 0.882, "formation_energy_eV_per_atom": -0.553, "structure_is_by_analogy": true}, {"formula": "Mn", "share_of_atoms": 0.118}], "energy_above_that_mixture_meV_per_atom": 56}, "structure": {"cell": {"a": 8.997, "c": 5.168}, "sites": [["Mn", "8h", 0.0636, 0.3601, 0], ["Mn", "16i", 0.1166, 0.8172, 0.2462], ["P", "2a", 0, 0, 0], ["P", "8h", 0.198, 0.5871, 0]], "relaxed_in": "r²SCAN", "before_relaxation": {"source": "a guess, made by putting other elements into another crystal's structure, and relaxing or resizing it with learned potentials", "space_group": "I4/m", "cell": {"a": 9.276, "c": 5.142}, "sites": [["Mn", "8h", 0.0614, 0.366, 0], ["Mn", "16i", 0.1171, 0.816, 0.2484], ["P", "2a", 0, 0, 0], ["P", "8h", 0.1938, 0.5839, 0]]}}, "notes_on_the_results": {"notes": ["Through its 4 P, Mn1 shares edges with 9 Mn, and corners with 18 Mn (Mn–P–Mn 67 to 155°). Through its 4 P, Mn2 shares edges with 7 Mn, and corners with 20 Mn (Mn–P–Mn 67 to 180°).", "The Mn₂P in the mixture lies 18 meV per atom below a measured form, which is in space group P-62m (COD 1539073).", "The relaxed crystal is itself among the listed phases, one built by analogy with a form of Ni₁₂P₅."]}, "run_times": {"relaxation_and_ground_state": ["The learned potential PET-OMat, first guess at the structure, which DFT may not use (17 atoms): 8 s on 4 vCPUs (Intel Xeon).", "r²SCAN single point, 3 runs (17 atoms): from 7 s to 20 s (both of those: 45 k-points, spin-polarised) on 4 vCPUs, summing to 40 s.", "r²SCAN single point, 73 runs (spin-polarised): from 8 s to 53 s (both of those: 17 atoms, 256 k-points, light settings) on 16 vCPUs, summing to 27 min.", "r²SCAN relaxation, 5 runs (17 atoms, spin-polarised): from 12 s (180 k-points, 6 steps) to 86 s (168 k-points, 5 steps) on 16 vCPUs, summing to 2.9 min.", "r²SCAN single point with band energies (17 atoms, 500 k-points, bands at 193 k-points, spin-polarised): 26 s on 16 vCPUs (AMD EPYC).", "Together these used 8.2 vCPU-hours."]}}